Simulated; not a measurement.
{"formula": "Hf3VIn2C2", "space_group": "P3m1", "property": "magnetic ground state among collinear orders", "method": {"name": "r²SCAN", "program": "dft", "known_error": "On metals of V to Ni other than oxides and halides in our tests, it told rightly whether a magnet has a net moment or is an antiferromagnet in 82 of 96, made strong magnets' net moments 14% too large on average, and gave moments to 13 of 22 that have no magnetic order. Its competing phases and elements may have used any of our builds. Put on one zero, their energies agreed within 0.13 meV per atom in nine of ten, but about one magnetic run in fifty ended in another state."}, "notes": ["The moments are spins alone, and a site's is that within a sphere whose radius is about 0.4 of its atom's shortest bond.", "A label such as C2 counts that element's sites, in the structure's order.", "The values with spin–orbit coupling rest on a further run, with no atom moved and the spins started along c. All the others leave it out.", "Plain r²SCAN's moments in the antiferromagnetic metals that we tested were about right where the measured ones are large, but 1 to 2 μB too high where those are about 2 μB or less. Plain r²SCAN also gives moments, small or large, to many metals that have no magnetic order."], "caution": "Some of these results are doubtful; see the notes after them.", "values": {"magnetic_order": "antiferromagnetic", "kind_of_order_is_decided_in_this_method": true, "net_moment_μB_per_formula_unit": 0.0, "site_moments_μB": {"V": [0.92, -0.92], "C2": [0.04, -0.04]}, "with_spin_orbit": {"sizes_of_spin_moments_μB": {"V": 0.91}}, "without_it_on_the_same_k_points": {"sizes_of_spin_moments_μB": {"V": 0.91}}, "list_of_orders": [{"order": "spins opposed in 2/3 of the V–V pairs at 3.26 Å, 2/3 at 5.64 Å and all at 14.44 Å", "energy_meV_per_magnetic_atom": -4.6}, {"order": "the ground state's order (spins opposed in 2/3 of the V–V pairs at 3.26 Å, 2/3 at 5.64 Å and none at 14.44 Å)", "energy_meV_per_magnetic_atom": -4.4}, {"order": "spins opposed in none of the V–V pairs at 3.26 Å, none at 5.64 Å and all at 14.44 Å", "energy_meV_per_magnetic_atom": -2.1}, {"order": "parallel spins (0.7 μB on V)", "energy_meV_per_magnetic_atom": 0}]}, "structure": {"cell": {"a": 3.265, "c": 14.426}, "sites": [["Hf", "1a", 0, 0, 0], ["Hf", "1a", 0, 0, 0.3467], ["Hf", "1b", "1/3", "2/3", 0.5177], ["V", "1b", "1/3", "2/3", 0.8488], ["In", "1a", 0, 0, 0.691], ["In", "1b", "1/3", "2/3", 0.1738], ["C", "1c", "2/3", "1/3", 0.4316], ["C", "1c", "2/3", "1/3", 0.9163]], "relaxed_in": "r²SCAN", "starting_structure": "a calculated one from the Open Quantum Materials Database"}, "ground_state": {"method": "r²SCAN", "program": "dft", "energy_above_hull_meV_per_atom": 45}, "notes_on_the_results": {"notes": ["By their coarse meshes of k-points, the list's energies can be several meV off.", "Spins are opposed in 2/3 of the V–V pairs at 3.27 Å. The spins form alternating (100) layers, 2.8 Å apart.", "This is the lowest state found from seven collinear starts. The list's distances and energies, per V, are from rougher runs with fewer k-points, on the structure relaxed from parallel spins. With the two compared states relaxed and with the full k-points, this state lies 9.9 meV per V below parallel spins. The order that is lowest in the list has no final run to set against this one, so the pattern of the opposed spins is in doubt. The list leaves out further states, from +2.9 up.", "In its magnetic order, a distortion shifts atoms by up to 0.01 Å, which is averaged out in the structure that is given."]}}